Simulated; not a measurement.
{"formula": "RhP2", "space_group": "P2_1/c", "property": "point defect", "of": {"defect": "Si on P's site", "site": ["P", "4e", 0.1656, 0.1226, 0.813]}, "method": {"name": "r²SCAN supercell at one k-point, searched from several starting structures in PBEsol, corrected for its size, and set against HSE06's band edges", "program": "VASP 6.6.1, with our DFT code for the band edges and the permittivity, and pydefect 0.10.1 for the correction", "known_error": "Twenty-four acceptors' levels were 0.26 eV from measured ones on average, and mostly too deep; formation energies were 0.5 eV off for Schottky and Frenkel pairs, nearly all in halides, and a like calculation of neutral oxygen vacancies was 0.8 eV off."}, "notes": ["This method can miss carriers that trap themselves on low-spin Co in its oxides, so it may miss one on Rh here, and a shallow level may in truth be deep.", "Only the nearest neighbours are listed, so longer bonds may be left out."], "caution": "The crystal's structure or ground state is in some doubt; see the notes after the results.", "structure": {"cell": {"a": 5.766, "b": 5.81, "c": 5.858, "beta": 112.47}, "sites": [["Rh", "4e", 0.2278, 0.0016, 0.2105], ["P", "4e", 0.1656, 0.1226, 0.813], ["P", "4e", 0.3398, 0.6198, 0.1335]], "relaxed_in": "r²SCAN", "starting_structure": "a calculated one from the Materials Project"}, "values": {"host_band_gap_eV": 0.82, "stable_charges": [0, -1], "transition_levels": [{"charges": "0/-1", "above_valence_band_eV": 0.01, "below_conduction_band_eV": 0.81, "kind": "shallow acceptor"}], "formation_energy_with_fermi_level_at_valence_band_top_eV": {"0": 1.05, "-1": 1.06}, "formation_energy_with_fermi_level_in_mid_gap_eV": 0.65, "growth_for_these_energies": {"favours_the_defect": "most", "chemical_potentials_from_elements_at_0_K_eV": {"Si": -0.36, "P": -0.45}, "in_equilibrium_with": ["solid RhP₃ from the Materials Project", "solid RhSi from the Materials Project"]}}, "ground_state": {"method": "r²SCAN", "program": "our DFT code", "energy_above_hull_meV_per_atom": 0, "magnetic_order": "none"}, "notes_on_the_results": {"notes": ["Charges from +1 to −1 were calculated, in a supercell of 72 atoms whose images lie 10.9 Å apart. There, at one mean-value k-point, away from Γ, VASP relaxed seven defect structures with PBEsol, and then, with r²SCAN, the best at each charge that the defect held. A relaxation stops, often at its first step in the second functional, once it is predicted to gain under 4 meV more in the first or 8 meV in the second, and that gain is counted. One that runs out of steps may have up to 50 meV left. The size correction (after Kumagai and Oba) uses a static permittivity of 24 to 27 by axis. Of two sites it is on the one that is lowest at a charge of −1, by 0.01 eV in PBEsol. Its other charges were started only there, and on another site its levels may differ.", "Aligned by the mean electrostatic potential, HSE06's valence-band top lies 0.26 eV below r²SCAN's, and its conduction-band bottom 0.09 eV above r²SCAN's, whose gap is 0.47 eV with the supercell's settings. Unless it is said below, a deep level stays put while those edges move, so its depth changes by that edge's shift.", "The level (0/−1) is shallow: no deeper state of its hole was found by a search that began in PBEsol, and a hydrogen-like model with a calculated band mass of 0.39 free-electron masses binds it by under 0.01 eV.", "At a charge of −1, it has 1 P at 2.25 Å and 3 Rh at 2.35 to 2.40 Å, where P had 1 P at 2.22 Å and 3 Rh at 2.33 Å.", "The remaining notes are on the crystal's structure and ground state.", "In r²SCAN, a gap as narrow as this crystal's is often half the real one, or less."]}, "run_times": {"this_property": ["Our DFT code, r²SCAN single point (12 atoms, 48 k-points): 8 s on 4 vCPUs (AMD EPYC).", "Our DFT code, HSE06 single point with band energies (12 atoms, 90 k-points, bands at 7 k-points): 2.0 min on 16 vCPUs (AMD EPYC).", "Our DFT code, r²SCAN single point with band energies (12 atoms, 5×5×5 k-mesh, bands at 4 k-points): 10 s on 4 vCPUs (AMD EPYC).", "Our DFT code, r²SCAN DFPT Γ-point phonons, permittivity and Born charges with their ground state (12 atoms, 128 k-points, 520-point k-mesh for the density and further k-points of its own for the field's response): 2.2 min on 16 vCPUs (AMD EPYC).", "pydefect, finite-size charge corrections, 6 runs: 2 to 3 s each on 4 vCPUs (AMD EPYC), summing to 16 s.", "Its runs, timed or not, include those on the perfect crystal, and any on an element, but not those behind its hull of competing phases."]}}